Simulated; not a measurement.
{"formula": "BaAs2", "space_group": "Pc", "property": "point defect", "of": {"defect": "As vacancy", "site": ["As", "2a", 0.1051, 0.4885, 0.2394]}, "method": {"name": "HSE06 supercell at one k-point, with the atoms held where r²SCAN+rVV10 left them after a search in PBEsol, and corrected for its size", "program": "VASP 6.6.1, with our DFT code for the band gap and the permittivities, and pydefect 0.10.1 for the correction", "known_error": "This sort of defect wasn't checked systematically, but donors' levels deeper than 0.1 eV were 0.3 eV from measured ones on average, and anion vacancies' 0.5 eV."}, "caution": "Some of these results are doubtful; see the notes after them.", "structure": {"cell": {"a": 6.58, "b": 12.606, "c": 8.099, "beta": 127.96}, "sites": [["Ba", "2a", 0, 0.0771, 0], ["Ba", "2a", 0.2791, 0.2741, 0.5697], ["Ba", "2a", 0.5516, 0.4163, 0.2027], ["As", "2a", 0.1051, 0.4885, 0.2394], ["As", "2a", 0.4305, 0.0777, 0.9055], ["As", "2a", 0.5727, 0.1083, 0.4622], ["As", "2a", 0.7189, 0.155, 0.2526], ["As", "2a", 0.8529, 0.3439, 1.0026], ["As", "2a", 0.898, 0.3467, 0.7138]], "relaxed_in": "r²SCAN+rVV10", "starting_structure": "a measured one from the Crystallography Open Database"}, "values": {"host_band_gap_eV": 0.82, "stable_charges": [1, -1], "transition_levels": [{"charges": "+1/-1", "above_valence_band_eV": 0.55, "below_conduction_band_eV": 0.27}]}, "ground_state": {"method": "r²SCAN+rVV10", "program": "our DFT code", "energy_above_hull_meV_per_atom": 0, "magnetic_order": "none"}, "notes_on_the_results": {"notes": ["Charges from +3 to −1 were calculated, in a supercell of 54 atoms whose images lie 10.4 Å apart. There, at one mean-value k-point, away from Γ, VASP relaxed 16 defect structures with PBEsol, and then, with r²SCAN+rVV10, the best at each charge that the defect held. A relaxation stops, often at its first step in the second functional, once it is predicted to gain under 4 meV more in the first or 8 meV in the second, and that gain is counted. One that runs out of steps may have up to 50 meV left. The size correction (after Kumagai and Oba) uses a static permittivity of 16 to 22 by axis. Of three sites it is on the one that is lowest at a charge of +1, by 0.04 and 0.36 eV in PBEsol. Its other charges were started only there, and on another site its levels may differ. Of the six sites that As has, only three were calculated.", "VASP then ran HSE06 on three of the defect's structures and on the perfect cell, with the atoms held. Those are the states that were stable in r²SCAN or might become so, and the hybrid hasn't tested any other charge. The valence-band top is the perfect cell's highest level, moved by r²SCAN's step from its k-point to the true top, and the gap of 0.8 eV is HSE06's by our DFT code.", "As the Fermi level rises through the gap, the defect's charge goes from +1 to −1. (+1/−1) lies 0.55 eV above the valence-band top and 0.27 eV below the conduction-band bottom. It takes more than one electron at once (negative U), and there the charge 0 lies 0.16 eV higher.", "Counting from the valence-band top, the study from r²SCAN+rVV10's energies, in the same gap, has (+1/−1) at 0.51 eV.", "At a charge of +1, one As atom nearby moves 2.0 Å, into the empty site (so that the vacancy is then on that atom's site), and then has 2 As at 2.48 Å, while one other As atom moves 1.3 Å towards the site. At a charge of −1, one As atom nearby moves 2.1 Å, into the empty site (so that the vacancy is then on that atom's site), and then has 1 As at 2.42 Å.", "At a charge of +1 and −1 the vacancy has moved from the site that is named to a neighbouring one, which may be of another kind. Only the nearest neighbours are listed, so longer bonds may be left out.", "The remaining notes are on the crystal's structure and ground state.", "At its size, the gap in r²SCAN+rVV10 is typically 20 to 40% too narrow, by our tests, and can be under half the real one."]}, "run_times": {"this_property": ["Our DFT code, r²SCAN single point (18 atoms, 18 k-points): 29 s on 4 vCPUs (AMD EPYC).", "Our DFT code, r²SCAN single point (18 atoms, 80 k-points): 26 s on 16 vCPUs (AMD EPYC).", "Our DFT code, r²SCAN single point with band energies, 2 runs (18 atoms, 48 k-points): 47 s (bands at 21 k-points) and 56 s (bands at 108 k-points) on 16 vCPUs (AMD EPYC).", "Our DFT code, r²SCAN single point with band energies (18 atoms, 40 k-points, bands at 4 k-points): 43 s on 4 vCPUs (AMD EPYC).", "Our DFT code, HSE06 single point with band energies (18 atoms, 32 k-points, bands at 5 k-points): 5.3 min on 32 vCPUs (AMD EPYC).", "Our DFT code, r²SCAN DFPT Γ-point phonons, permittivity and Born charges with their ground state (18 atoms, 80 k-points, 196-point k-mesh for the density and further k-points of its own for the field's response): 11 min on 16 vCPUs (AMD EPYC).", "pydefect, finite-size charge corrections, 17 runs: 2 to 3 s each on 4 vCPUs, summing to 37 s.", "Its runs, timed or not, include those on the perfect crystal, and the semilocal search for the defect's structures."]}}